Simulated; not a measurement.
{"formula": "Rh5CuGa4", "space_group": "P4/mmm", "property": "Bader charges", "method": {"name": "r²SCAN, with Bader's analysis of the density", "program": "our DFT code", "known_error": "In our tests on over 100 crystals, our DFT code's and VASP's mean charges of an element differed by 0.01 e in the median, and by about 0.3 e at most, in perchlorates, where our DFT code's match a calculation with all the electrons."}, "notes": ["Sites are numbered by element in the order of the structure's list, and are given only where an element's atoms differ by 0.05 e or more.", "A Bader charge is not an oxidation state: in a salt it's usually smaller, and in an alloy it also counts how the atoms share the space.", "Our own script averages the atoms' charges, and gives any maximum of the density on a bond between two like atoms of a non-metal or metalloid to those atoms.", "Electrons between the atoms, as in an electride, count as an atom's unless the density has a maximum there."], "structure": {"cell": {"a": 2.996, "c": 14.881}, "sites": [["Rh", "1a", 0, 0, 0], ["Rh", "2g", 0, 0, 0.1996], ["Rh", "2g", 0, 0, 0.3984], ["Cu", "1d", 0.5, 0.5, 0.5], ["Ga", "2h", 0.5, 0.5, 0.1021], ["Ga", "2h", 0.5, 0.5, 0.3075]], "relaxed_in": "r²SCAN", "starting_structure": "a calculated one from the Open Quantum Materials Database"}, "values": {"mean_charges_e": {"Rh": -0.59, "Cu": 0.2, "Ga": 0.69}, "charges_of_unlike_sites_e": {"Rh1": -0.66, "Rh2": -0.65, "Rh3": -0.5}, "mean_basin_volumes_Å3": {"Rh": 16.1, "Cu": 10.8, "Ga": 10.6}}, "ground_state": {"method": "r²SCAN", "program": "our DFT code", "energy_above_hull_meV_per_atom": 42, "magnetic_order": "none"}, "run_times": {"this_property": ["Our DFT code, r²SCAN single point with Bader charges (10 atoms, 676 k-points): 33 s on 4 vCPUs (AMD EPYC)."]}}